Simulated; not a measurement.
{"series": "Core levels after adsorption of Mo(C6H6)2 on amorphous SiO₂", "what_changes": "how the surface is ended", "about": "These values are gathered from the members' own records, and the series may have further members that aren't given here. A pair of members is compared in the methods that have both. The methods disagree on it if two put it in opposite orders, each by more than any stated margin, and it's otherwise too close to tell if one is within that margin. Signs are counted likewise. A percentage is null where the mean size is within the margin. Agreement between methods doesn't show that they're right.", "quantities": [{"quantity": "Mo 3d5/2 binding energy from the clean face's vacuum level, in eV", "methods_and_checks": ["Plane-wave PAW DFT in VASP 6.6.1, as the difference of total energies with and without a core hole, corrected on a surface for the hole's periodic images. Each functional takes the same structure, which r²SCAN+rVV10 in our DFT code relaxed, mostly from a learned potential's proposal. Each element's binding energies are tied to one measured line, so the functionals' agreement on their size shows little, and it's their changes between members that test them. The runs have a frozen core, and on our test molecules r²SCAN's 2p shifts of Al, Si, P and S were on average 6 to 7% larger than all-electron PySCF's, by up to 0.6 eV, and some metals' were off by as large a share or more. A small shift whose initial- and final-state parts nearly cancel can be off by a larger one. A member with unlike atoms of an element gives the sort that its note names. Unless the quantity names an element, that atom can be of another element from one member to the next, as the one that binds comes first. Outside metals each face has its own zero, its vacuum level, so a change of binding energy between faces includes that of their potentials, and spectra wouldn't show it as it stands. Members can differ in their site and coverage, and their own records have the known errors."], "members": [{"member": "amorphous SiO₂ with 4.1 OH per nm²", "note": "3d5/2 of Mo in Mo(C6H6)2 (which has no bond to the surface), bonded to 12 C; its sort is unchecked against measurements", "r²SCAN": 232.64, "HSE06": 232.72, "PBEsol": 232.74}, {"member": "dried amorphous SiO₂, with strained, exposed Si and 1.4 free OH per nm²", "note": "3d5/2 of Mo in Mo(C6H6)2, bonded to 12 C, and to Si of the surface; its sort is unchecked against measurements", "r²SCAN": 234.26, "HSE06": 234.37, "PBEsol": 234.31}], "agreement": {"margin": 0.1, "all methods": {"on_each_member's_sign": {"agree": 2, "disagree": 0}, "on_each_pair's_order": {"agree": 1, "disagree": 0}}, "HSE06 against r²SCAN": {"on_each_member's_sign": {"agree": 2, "disagree": 0}, "on_each_pair's_order": {"agree": 1, "disagree": 0}, "mean_difference": 0.095, "mean_absolute_difference_as_percent_of_the_mean_size": 0.0, "mean_absolute_difference_in_changes_between_members_as_percent_of_their_mean_size": 1.9}, "PBEsol against r²SCAN": {"on_each_member's_sign": {"agree": 2, "disagree": 0}, "on_each_pair's_order": {"agree": 1, "disagree": 0}, "mean_difference": 0.075, "mean_absolute_difference_as_percent_of_the_mean_size": 0.0, "mean_absolute_difference_in_changes_between_members_as_percent_of_their_mean_size": 3.1}}}, {"quantity": "shift from free Mo(C6H6)2's Mo bonded to 12 C, in eV", "methods_and_checks": ["Plane-wave PAW DFT in VASP 6.6.1, as the difference of total energies with and without a core hole, corrected on a surface for the hole's periodic images. Each functional takes the same structure, which r²SCAN+rVV10 in our DFT code relaxed, mostly from a learned potential's proposal. Each element's binding energies are tied to one measured line, so the functionals' agreement on their size shows little, and it's their changes between members that test them. The runs have a frozen core, and on our test molecules r²SCAN's 2p shifts of Al, Si, P and S were on average 6 to 7% larger than all-electron PySCF's, by up to 0.6 eV, and some metals' were off by as large a share or more. A small shift whose initial- and final-state parts nearly cancel can be off by a larger one. A member with unlike atoms of an element gives the sort that its note names. Unless the quantity names an element, that atom can be of another element from one member to the next, as the one that binds comes first. Outside metals each face has its own zero, its vacuum level, so a change of binding energy between faces includes that of their potentials, and spectra wouldn't show it as it stands. Members can differ in their site and coverage, and their own records have the known errors."], "members": [{"member": "amorphous SiO₂ with 4.1 OH per nm²", "note": "3d5/2 of Mo in Mo(C6H6)2 (which has no bond to the surface), bonded to 12 C; counted from free Mo(C6H6)2's Mo bonded to 12 C; its sort is unchecked against measurements", "r²SCAN": 0.22, "HSE06": 0.21, "PBEsol": 0.18}, {"member": "dried amorphous SiO₂, with strained, exposed Si and 1.4 free OH per nm²", "note": "3d5/2 of Mo in Mo(C6H6)2, bonded to 12 C, and to Si of the surface; counted from free Mo(C6H6)2's Mo bonded to 12 C; its sort is unchecked against measurements", "r²SCAN": 1.84, "HSE06": 1.85, "PBEsol": 1.75}], "agreement": {"margin": 0.1, "all methods": {"on_each_member's_sign": {"agree": 2, "disagree": 0}, "on_each_pair's_order": {"agree": 1, "disagree": 0}}, "HSE06 against r²SCAN": {"on_each_member's_sign": {"agree": 2, "disagree": 0}, "on_each_pair's_order": {"agree": 1, "disagree": 0}, "mean_difference": 0.0, "mean_absolute_difference_as_percent_of_the_mean_size": 1.0, "mean_absolute_difference_in_changes_between_members_as_percent_of_their_mean_size": 1.2}, "PBEsol against r²SCAN": {"on_each_member's_sign": {"agree": 2, "disagree": 0}, "on_each_pair's_order": {"agree": 1, "disagree": 0}, "mean_difference": -0.065, "mean_absolute_difference_as_percent_of_the_mean_size": 6.3, "mean_absolute_difference_in_changes_between_members_as_percent_of_their_mean_size": 3.1}}}, {"quantity": "C 1s binding energy from the clean face's vacuum level, in eV", "methods_and_checks": ["Plane-wave PAW DFT in VASP 6.6.1, as the difference of total energies with and without a core hole, corrected on a surface for the hole's periodic images. Each functional takes the same structure, which r²SCAN+rVV10 in our DFT code relaxed, mostly from a learned potential's proposal. Each element's binding energies are tied to one measured line, so the functionals' agreement on their size shows little, and it's their changes between members that test them. The runs have a frozen core, and on our test molecules r²SCAN's 2p shifts of Al, Si, P and S were on average 6 to 7% larger than all-electron PySCF's, by up to 0.6 eV, and some metals' were off by as large a share or more. A small shift whose initial- and final-state parts nearly cancel can be off by a larger one. A member with unlike atoms of an element gives the sort that its note names. Unless the quantity names an element, that atom can be of another element from one member to the next, as the one that binds comes first. Outside metals each face has its own zero, its vacuum level, so a change of binding energy between faces includes that of their potentials, and spectra wouldn't show it as it stands. Members can differ in their site and coverage, and their own records have the known errors."], "members": [{"member": "amorphous SiO₂ with 4.1 OH per nm²", "note": "1s of C in Mo(C6H6)2 (which has no bond to the surface), bonded to H, 2 C and Mo; its sort is unchecked against measurements", "r²SCAN": 290.06, "HSE06": 290.11, "PBEsol": 290.16}, {"member": "dried amorphous SiO₂, with strained, exposed Si and 1.4 free OH per nm²", "note": "1s of C in Mo(C6H6)2, bonded to H, 2 C and Mo; its sort is unchecked against measurements", "r²SCAN": 291.14, "HSE06": 291.22, "PBEsol": 291.19}], "agreement": {"margin": 0.1, "all methods": {"on_each_member's_sign": {"agree": 2, "disagree": 0}, "on_each_pair's_order": {"agree": 1, "disagree": 0}}, "HSE06 against r²SCAN": {"on_each_member's_sign": {"agree": 2, "disagree": 0}, "on_each_pair's_order": {"agree": 1, "disagree": 0}, "mean_difference": 0.065, "mean_absolute_difference_as_percent_of_the_mean_size": 0.0, "mean_absolute_difference_in_changes_between_members_as_percent_of_their_mean_size": 2.8}, "PBEsol against r²SCAN": {"on_each_member's_sign": {"agree": 2, "disagree": 0}, "on_each_pair's_order": {"agree": 1, "disagree": 0}, "mean_difference": 0.075, "mean_absolute_difference_as_percent_of_the_mean_size": 0.0, "mean_absolute_difference_in_changes_between_members_as_percent_of_their_mean_size": 4.6}}}, {"quantity": "shift from free Mo(C6H6)2's C bonded to H, 2 C and Mo, in eV", "methods_and_checks": ["Plane-wave PAW DFT in VASP 6.6.1, as the difference of total energies with and without a core hole, corrected on a surface for the hole's periodic images. Each functional takes the same structure, which r²SCAN+rVV10 in our DFT code relaxed, mostly from a learned potential's proposal. Each element's binding energies are tied to one measured line, so the functionals' agreement on their size shows little, and it's their changes between members that test them. The runs have a frozen core, and on our test molecules r²SCAN's 2p shifts of Al, Si, P and S were on average 6 to 7% larger than all-electron PySCF's, by up to 0.6 eV, and some metals' were off by as large a share or more. A small shift whose initial- and final-state parts nearly cancel can be off by a larger one. A member with unlike atoms of an element gives the sort that its note names. Unless the quantity names an element, that atom can be of another element from one member to the next, as the one that binds comes first. Outside metals each face has its own zero, its vacuum level, so a change of binding energy between faces includes that of their potentials, and spectra wouldn't show it as it stands. Members can differ in their site and coverage, and their own records have the known errors."], "members": [{"member": "amorphous SiO₂ with 4.1 OH per nm²", "note": "1s of C in Mo(C6H6)2 (which has no bond to the surface), bonded to H, 2 C and Mo; counted from free Mo(C6H6)2's C bonded to H, 2 C and Mo; its sort is unchecked against measurements", "r²SCAN": 0.12, "HSE06": 0.11, "PBEsol": 0.08}, {"member": "dried amorphous SiO₂, with strained, exposed Si and 1.4 free OH per nm²", "note": "1s of C in Mo(C6H6)2, bonded to H, 2 C and Mo; counted from free Mo(C6H6)2's C bonded to H, 2 C and Mo; its sort is unchecked against measurements", "r²SCAN": 1.2, "HSE06": 1.23, "PBEsol": 1.11}], "agreement": {"margin": 0.1, "all methods": {"on_each_member's_sign": {"agree": 1, "disagree": 0, "too_close_to_tell": 1}, "on_each_pair's_order": {"agree": 1, "disagree": 0}}, "HSE06 against r²SCAN": {"on_each_member's_sign": {"agree": 2, "disagree": 0}, "on_each_pair's_order": {"agree": 1, "disagree": 0}, "mean_difference": 0.01, "mean_absolute_difference_as_percent_of_the_mean_size": 3.0, "mean_absolute_difference_in_changes_between_members_as_percent_of_their_mean_size": 3.7}, "PBEsol against r²SCAN": {"on_each_member's_sign": {"agree": 1, "disagree": 0, "too_close_to_tell": 1}, "on_each_pair's_order": {"agree": 1, "disagree": 0}, "mean_difference": -0.065, "mean_absolute_difference_as_percent_of_the_mean_size": 9.8, "mean_absolute_difference_in_changes_between_members_as_percent_of_their_mean_size": 4.6}}}]}